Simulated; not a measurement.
{"formula": "BaCuTaS4", "space_group": "P2_1/m", "property": "surface energy and band edges", "of": {"face": "(1 1 -2)", "termination": "CuS, with BaS at 0.22 Å beneath it as cut"}, "method": {"name": "r²SCAN+rVV10 on a slab, with HSE06 for the band edges that are marked so", "program": "dft", "known_error": "In our tests on ten faces, ionisation energies were on average 0.4 eV off in HSE06 and 0.8 in r²SCAN, and up to 1.1 and 1.7 too low (MgO), and seven faces' affinities 0.3 and 0.4 eV off on average, and up to 0.9 and 1.2; the surface energy is untested."}, "notes": ["The cut breaks 8.1 Ba–S (3.38 to 3.62 Å), 2.0 Cu–S (2.32 Å) and 2.0 Ta–S (2.25 Å) bonds per nm², besides 2.0 Cu–Ta (2.75 Å) contacts, for the two new faces together.", "The slab is bare and stoichiometric. A learned potential (PET-OMat) chose its cut and starting positions, from which r²SCAN+rVV10 relaxed it, with its middle held. A reconstruction may have been missed.", "The values leave out spin–orbit coupling.", "The remaining notes are on the crystal's structure and ground state.", "r²SCAN+rVV10 puts Cu's and Ag's filled d levels too high, so such a compound's gap is typically 0.6 to 1.1 eV too narrow, and can close."], "caution": "Some of these results are doubtful; see the notes after them.", "values": {"surface_energy_J_per_m2": null, "ionisation_energy_eV": 5.15, "electron_affinity_eV": 3.66, "ionisation_energy_hse06_eV": 5.56, "electron_affinity_hse06_eV": 3.44, "gap_at_face_eV": 1.49, "tensile_surface_stress_averaged_over_directions_N_per_m": 0.8, "outer_atoms_move_out_from_slab_middle_A": {"Cu": -0.11, "S": 0.06}}, "structure": {"cell": {"a": 5.49, "b": 7.136, "c": 9.16, "beta": 107.48}, "sites": [["Ba", "2e", 0.1905, 0.25, 0.355], ["Cu", "2e", 0.6507, 0.25, 0.7896], ["Ta", "2e", 0.1531, 0.25, 0.7921], ["S", "2e", 0.0059, 0.25, 0.9964], ["S", "2e", 0.7979, 0.25, 0.5767], ["S", "4f", 0.3885, 0.5074, 0.7795]], "relaxed_in": "r²SCAN+rVV10", "starting_structure": "a calculated one from the Alexandria database", "slab": {"atoms": 70, "thickness_A": 17.4, "surface_cell": {"a": 9.0, "b": 11.61, "gamma": 69.9}}}, "ground_state": {"method": "r²SCAN+rVV10", "program": "dft", "energy_above_hull_meV_per_atom": 68, "magnetic_order": "none"}, "notes_on_the_results": {"notes": ["Relaxed in a learned potential, the crystal would itself distort in this face's cell. That may have lowered the surface energy by up to 0.06 J/m², so it isn't given as a value. The slab's free planes may have distorted too, so its other values are less sure.", "Relaxing forms new Ta–S bonds of 2.31 Å in place of severed ones.", "It moves S atoms by up to 2.1 Å, so the values are of a face that has rearranged, and may no longer end as it was cut."]}, "run_times": {"this_property": ["The learned potential PET-OMat, first guess at the structure, which DFT may not use (14 atoms): 6 s on 4 vCPUs (AMD EPYC).", "The learned potential PET-OMat, screening and relaxations of candidate slabs, 4 runs (at most 128 atoms): from 85 s (1 face) to 6.3 min (16 faces) on 16 vCPUs (AMD EPYC), summing to 14 min.", "r²SCAN+rVV10 relaxation in a fixed cell, 10 runs (cell with vacuum): from 41 s (70 atoms, 4 k-points, 8 steps) to 2.7 min (84 atoms, 3 k-points, 11 steps) on 16 vCPUs, summing to 13 min.", "r²SCAN+rVV10 single point, 12 runs (cell with vacuum): from 22 s (42 atoms, 6 k-points) to 87 s (70 atoms, 6 k-points) on 16 vCPUs (Intel Xeon), summing to 9.8 min.", "r²SCAN+rVV10 single point, 3 runs (14 atoms): from 23 s (54 k-points) to 26 s (42 k-points) on 4 vCPUs (Intel Xeon), summing to 75 s.", "r²SCAN+rVV10 single point with band energies, 5 runs (6 k-points, bands at 14 k-points, cell with vacuum): from 1.8 min (70 atoms) to 3.4 min (84 atoms) on 16 vCPUs (Intel Xeon), summing to 13 min.", "r²SCAN+rVV10 single point with band energies, 2 runs (14 atoms, bands at 1 k-point): 17 s (24 k-points) and 25 s (54 k-points) on 4 vCPUs (Intel Xeon).", "HSE06 single point with band energies (14 atoms, 54 k-points, bands at 5 k-points): 36 s on 16 vCPUs (Intel Xeon).", "HSE06 single point, 2 runs (42 atoms, 4 k-points, cell with vacuum): 2.3 min each on 16 vCPUs (Intel Xeon).", "Together these used 15 vCPU-hours.", "These runs were for 5 cuts of its faces together."]}}